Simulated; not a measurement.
{"formula": "Ba6Mg11F34", "space_group": "P-1", "property": "phonon spectrum", "method": {"name": "harmonic phonons by finite displacements in r²SCAN", "program": "The DFT code for the forces and phonopy 4.13 for the interpolation, with our own scripts for the force constants and sums", "known_error": "In our tests of r²SCAN on insulators without moments, the highest optical frequency at Γ, without any longitudinal shift, was typically 1.3% from the measured one (91 crystals) and the entropy at 298 K 1.2% (62), with nine in ten within about 6 and 4%, but one soft polar mode was 30% too low."}, "notes": ["The force constants are from frozen waves at 8 distinct wavevectors, on a superlattice that is at least 14 Å across.", "The LO–TO splitting is from Born charges and ε∞ found by perturbation theory with r²SCAN.", "The optical frequencies at Γ are without the shift of the longitudinal modes.", "The sums over the modes are given whether or not the crystal survives to each temperature, and leave out anharmonicity and thermal expansion.", "An instability between the calculated wavevectors could be missed, as could a weak one to a uniform strain.", "The Debye temperature is that of a Debye spectrum with the same mean frequency, and can lie far from the usual one, which rests on the sound waves.", "The dispersion's lines are in the reciprocal axes of the conventional cell, and run from Γ up to the wave that doubles the primitive cell. A point with * is interpolated, which is least sure for the lowest branches, and can make a real mode imaginary. At ζ = 0 the longitudinal modes have their shift for that direction. Only the lowest and the highest modes are listed, and … stands for the rest.", "Wavevectors q are in the reciprocal axes of the conventional cell.", "The remaining notes are on the crystal's structure and ground state.", "The gap of a halide in r²SCAN is typically 25 to 35% too narrow, by our tests."], "values": {"has_imaginary_modes": false, "highest_frequency_cm-1": 585, "optical_frequencies_at_gamma_cm-1": [59, 65, 66, 67, 71, 72, 75, 79, 83, 84, 84, 88, 90, 94, 97, 97, 105, 106, 110, 112, 115, 118, 122, 128, 130, 135, 137, 140, 145, 147, 149, 154, 159, 161, 161, 163, 167, 170, 175, 179, 181, 182, 184, 186, 190, 190, 193, 194, 197, 199, 202, 203, 211, 212, 213, 216, 219, 219, 221, 224, 226, 228, 230, 237, 237, 240, 242, 250, 254, 254, 256, 257, 258, 264, 264, 267, 270, 271, 278, 279, 284, 285, 287, 292, 293, 295, 296, 301, 302, 311, 311, 314, 319, 320, 325, 326, 333, 338, 338, 342, 347, 349, 350, 356, 357, 364, 367, 369, 373, 381, 382, 388, 396, 397, 406, 408, 411, 419, 420, 423, 426, 431, 439, 444, 445, 447, 450, 451, 456, 459, 461, 462, 469, 474, 474, 477, 485, 485, 485, 485, 497, 506, 509, 520, 524, 533, 544, 544, 546, 550], "highest_longitudinal_frequency_at_gamma_cm-1": 585, "frequencies_at_zone_boundary_cm-1": {"q = (0, 0, 1/2)": [42, 44, 47, 51, 62, 68, 68, 73, 76, 79, 82, 82, 84, 87, 88, 92, 99, 99, 101, 106, 110, 112, 113, 117, 118, 120, 125, 126, 130, 135, 139, 144, 144, 146, 151, 157, 157, 160, 164, 169, 169, 173, 175, 181, 182, 184, 185, 188, 191, 195, 197, 198, 201, 206, 210, 211, 215, 216, 217, 219, 223, 224, 225, 227, 229, 234, 236, 239, 242, 242, 247, 250, 251, 256, 257, 261, 261, 265, 268, 271, 273, 278, 279, 281, 286, 291, 292, 295, 295, 300, 302, 302, 302, 313, 316, 319, 325, 327, 334, 336, 337, 338, 338, 346, 348, 356, 358, 359, 363, 367, 370, 380, 383, 387, 395, 396, 400, 401, 408, 413, 418, 424, 424, 429, 432, 438, 440, 442, 443, 448, 454, 456, 457, 459, 468, 470, 471, 476, 484, 490, 491, 493, 496, 504, 515, 519, 524, 530, 534, 535, 541, 553, 574], "q = (0, 1/2, 0)": [44, 48, 49, 50, 63, 65, 66, 72, 72, 74, 81, 82, 84, 85, 89, 90, 93, 97, 100, 106, 108, 109, 114, 116, 125, 125, 128, 133, 137, 139, 142, 144, 150, 151, 154, 155, 156, 162, 166, 167, 169, 171, 172, 174, 178, 182, 186, 189, 189, 196, 197, 199, 202, 204, 207, 208, 215, 215, 219, 221, 222, 223, 226, 230, 232, 233, 235, 238, 240, 241, 246, 251, 253, 257, 257, 260, 263, 266, 268, 272, 274, 277, 279, 283, 284, 286, 288, 292, 295, 298, 307, 308, 308, 311, 315, 319, 323, 327, 331, 337, 337, 338, 342, 343, 347, 348, 355, 359, 366, 367, 382, 382, 384, 387, 387, 392, 400, 402, 412, 414, 421, 422, 423, 435, 435, 437, 441, 442, 445, 448, 450, 454, 459, 464, 465, 467, 474, 476, 477, 483, 484, 490, 494, 503, 513, 519, 524, 525, 537, 541, 542, 567, 574], "q = (1/2, 0, 0)": [48, 56, 60, 62, 65, 65, 72, 74, 74, 78, 79, 81, 84, 86, 88, 94, 101, 102, 106, 112, 114, 117, 118, 119, 123, 127, 128, 135, 136, 141, 146, 147, 148, 149, 152, 152, 153, 156, 156, 164, 164, 172, 174, 175, 178, 180, 181, 183, 185, 188, 191, 196, 196, 200, 202, 202, 205, 211, 218, 221, 224, 228, 231, 235, 236, 237, 240, 242, 245, 247, 250, 252, 253, 254, 256, 259, 265, 268, 269, 273, 277, 278, 279, 281, 286, 287, 290, 291, 296, 302, 305, 308, 313, 315, 315, 319, 322, 326, 331, 331, 334, 336, 341, 344, 345, 347, 352, 358, 363, 367, 374, 376, 377, 382, 387, 393, 393, 409, 410, 410, 419, 425, 430, 432, 438, 439, 442, 444, 447, 448, 456, 459, 461, 462, 468, 470, 471, 479, 481, 487, 489, 496, 497, 502, 517, 517, 524, 531, 535, 539, 540, 544, 571], "q = (0, 1/2, 1/2)": [52, 54, 56, 64, 66, 66, 70, 72, 73, 75, 79, 79, 83, 86, 89, 91, 100, 102, 104, 107, 110, 112, 112, 118, 121, 124, 129, 129, 130, 132, 133, 135, 142, 149, 150, 155, 157, 159, 164, 166, 169, 174, 175, 176, 179, 179, 185, 189, 191, 196, 198, 201, 206, 206, 208, 210, 213, 217, 219, 223, 223, 224, 226, 231, 231, 237, 239, 239, 241, 245, 245, 249, 249, 253, 256, 257, 260, 260, 262, 269, 274, 278, 280, 284, 285, 290, 291, 291, 298, 298, 302, 308, 308, 316, 320, 323, 324, 328, 329, 334, 336, 339, 341, 344, 348, 350, 356, 360, 364, 371, 374, 379, 380, 387, 393, 398, 402, 403, 414, 417, 420, 422, 426, 430, 433, 438, 440, 444, 447, 450, 453, 456, 456, 457, 465, 468, 471, 478, 482, 483, 486, 488, 494, 506, 510, 518, 524, 530, 535, 537, 539, 564, 574], "q = (1/2, 1/2, 0)": [54, 56, 62, 63, 64, 70, 71, 72, 74, 75, 80, 82, 86, 87, 91, 96, 99, 104, 107, 111, 114, 115, 115, 120, 120, 125, 128, 129, 135, 140, 140, 144, 147, 151, 152, 156, 157, 158, 161, 163, 166, 168, 171, 176, 178, 179, 182, 185, 187, 191, 193, 193, 198, 199, 202, 202, 208, 212, 215, 222, 224, 224, 230, 232, 233, 238, 239, 242, 243, 244, 248, 253, 256, 259, 259, 262, 266, 267, 268, 272, 275, 278, 279, 281, 287, 290, 292, 296, 297, 300, 305, 308, 310, 311, 317, 319, 321, 322, 329, 330, 335, 335, 340, 345, 347, 353, 354, 357, 362, 367, 371, 376, 380, 391, 395, 396, 401, 407, 407, 411, 413, 423, 423, 427, 433, 436, 443, 444, 449, 452, 453, 459, 460, 462, 467, 471, 474, 477, 479, 481, 486, 488, 513, 514, 517, 523, 527, 530, 531, 534, 540, 550, 557], "q = (1/2, 0, 1/2)": [56, 58, 63, 65, 66, 68, 70, 73, 76, 80, 80, 81, 84, 88, 88, 95, 100, 101, 103, 104, 105, 115, 116, 123, 126, 126, 131, 133, 137, 138, 141, 145, 148, 149, 153, 154, 155, 158, 164, 165, 166, 170, 172, 172, 176, 176, 184, 185, 186, 189, 193, 194, 197, 203, 204, 214, 215, 216, 217, 218, 222, 225, 226, 232, 233, 236, 237, 238, 240, 241, 246, 250, 254, 258, 259, 262, 266, 268, 270, 271, 273, 275, 280, 282, 287, 287, 291, 296, 300, 302, 304, 304, 310, 313, 317, 320, 324, 326, 328, 330, 333, 336, 338, 345, 349, 355, 356, 359, 360, 368, 372, 378, 378, 380, 390, 400, 403, 408, 408, 412, 416, 416, 423, 425, 435, 438, 444, 444, 448, 451, 453, 455, 457, 458, 464, 468, 476, 480, 482, 489, 491, 497, 500, 508, 514, 518, 519, 524, 539, 544, 546, 550, 562], "q = (1/2, 1/2, 1/2)": [59, 59, 63, 64, 66, 70, 73, 73, 75, 77, 79, 80, 81, 85, 92, 100, 102, 103, 105, 107, 107, 118, 118, 120, 125, 128, 128, 131, 135, 136, 137, 138, 142, 149, 154, 154, 157, 158, 163, 166, 167, 169, 171, 172, 177, 179, 184, 185, 188, 190, 194, 197, 198, 204, 204, 208, 213, 217, 217, 222, 224, 225, 229, 229, 234, 235, 237, 237, 240, 242, 243, 252, 254, 254, 257, 259, 260, 262, 270, 273, 274, 277, 281, 284, 285, 286, 288, 297, 299, 300, 308, 308, 316, 318, 321, 322, 324, 327, 329, 330, 334, 334, 339, 342, 348, 349, 355, 361, 363, 368, 372, 378, 384, 386, 388, 394, 401, 403, 404, 416, 419, 423, 426, 427, 431, 440, 441, 444, 447, 451, 454, 456, 459, 460, 466, 466, 474, 474, 481, 488, 492, 498, 501, 504, 515, 518, 520, 526, 529, 546, 546, 551, 563]}, "dispersion_cm-1": {"(ζ, 0, 0)": {"ζ = 0": [0, 0, 0, 59, 66, 67, 67, 71, 73, 75, 79, 83, 84, 86, 88, 90, 94, "…", 543, 544, 546, 550, 578], "ζ = 1/4*": [31, 34, 58, 60, 65, 67, 69, 72, 75, 77, 78, 79, 82, 84, 86, "…", 538, 541, 544, 548, 575], "ζ = 1/2": [48, 56, 60, 62, 65, 65, 72, 74, 74, 78, 79, 81, 84, 86, 88, "…", 535, 539, 540, 544, 571]}, "(0, ζ, 0)": {"ζ = 0": [0, 0, 0, 59, 65, 66, 67, 71, 72, 75, 80, 83, 84, 84, 88, 90, 95, "…", 543, 544, 546, 550, 579], "ζ = 1/4*": [25, 27, 47, 58, 63, 65, 67, 69, 71, 73, 77, 81, 82, 86, 87, "…", 537, 543, 544, 560, 577], "ζ = 1/2": [44, 48, 49, 50, 63, 65, 66, 72, 72, 74, 81, 82, 84, 85, 89, "…", 537, 541, 542, 567, 574]}, "(0, 0, ζ)": {"ζ = 0": [0, 0, 0, 59, 65, 66, 67, 71, 73, 75, 80, 83, 84, 85, 90, 92, 97, "…", 538, 544, 544, 550, 575], "ζ = 1/4*": [23, 25, 44, 54, 64, 67, 70, 71, 73, 75, 78, 81, 85, 87, 88, "…", 534, 540, 546, 550, 574], "ζ = 1/2": [42, 44, 47, 51, 62, 68, 68, 73, 76, 79, 82, 83, 84, 87, 88, "…", 534, 535, 541, 553, 574]}}, "density_of_states": {"bin_width_cm-1": 40, "percent_of_modes": [0, 7, 9, 9, 10, 10, 10, 8, 8, 6, 6, 8, 5, 4, 1]}, "mean_frequency_cm-1": 277, "mean_frequency_by_element_cm-1": {"Ba": 98, "Mg": 359, "F": 282}, "debye_temperature_of_the_mean_frequency_K": 532, "widest_gap_cm-1": 0, "zero_point_energy_meV_per_atom": 51.6, "vibrational_free_energy_meV_per_atom": {"50 K": 51, "100 K": 49, "200 K": 38, "298 K": 17, "600 K": -84, "1000 K": -276}, "vibrational_entropy_J_per_K_mol_atoms": {"50 K": 1.8, "100 K": 6.3, "200 K": 16.0, "298 K": 23.8, "600 K": 39.6, "1000 K": 52.0}, "isochoric_heat_capacity_J_per_K_mol_atoms": {"50 K": 3.8, "100 K": 9.9, "200 K": 17.7, "298 K": 21.0, "600 K": 23.8, "1000 K": 24.5}, "isochoric_specific_heat_at_298_K_J_per_g_K": 0.618, "mean_on_site_force_constant_N_per_m": {"Ba": 101, "Mg": 210, "F": 106}, "rms_displacement_along_one_axis_at_298_K_Å": {"Ba": 0.094, "Mg": 0.082, "F": 0.108}, "rms_displacement_along_one_axis_at_0_K_Å": {"Ba": 0.039, "Mg": 0.05, "F": 0.063}, "rms_displacement_by_axis_at_298_K_Å": {"Ba": {"a": 0.097, "b": 0.089, "c": 0.093}, "Mg": {"a": 0.082, "b": 0.081, "c": 0.082}, "F": {"a": 0.107, "b": 0.107, "c": 0.109}}}, "structure": {"cell": {"a": 7.495, "b": 9.895, "c": 10.016, "alpha": 81.48, "beta": 72.27, "gamma": 71.82}, "sites": [["Ba", "2i", 0.212, 0.6358, 0.8444], ["Ba", "2i", 0.3257, 0.3454, 0.5314], ["Ba", "2i", 0.3615, 0.0959, 0.2305], ["Mg", "1a", 0, 0, 0], ["Mg", "2i", 0.1071, 0.7504, 0.5103], ["Mg", "2i", 0.1836, 0.4877, 0.2076], ["Mg", "2i", 0.1905, 0.0043, 0.6848], ["Mg", "2i", 0.2696, 0.2549, 0.8918], ["Mg", "2i", 0.3036, 0.7525, 0.1997], ["F", "2i", 0.0512, 0.371, 0.3601], ["F", "2i", 0.0554, 0.8641, 0.6704], ["F", "2i", 0.0603, 0.8926, 0.174], ["F", "2i", 0.0729, 0.4016, 0.8172], ["F", "2i", 0.1164, 0.1445, 0.0257], ["F", "2i", 0.1424, 0.1367, 0.5258], ["F", "2i", 0.156, 0.6266, 0.3492], ["F", "2i", 0.1999, 0.3719, 0.0569], ["F", "2i", 0.2401, 0.8968, 0.8666], ["F", "2i", 0.2648, 0.8539, 0.3647], ["F", "2i", 0.3072, 0.62, 0.0754], ["F", "2i", 0.3209, 0.1349, 0.7346], ["F", "2i", 0.3283, 0.6127, 0.5662], ["F", "2i", 0.42, 0.3602, 0.245], ["F", "2i", 0.4429, 0.3681, 0.7693], ["F", "2i", 0.4443, 0.882, 0.5967], ["F", "2i", 0.4785, 0.8619, 0.0719]], "relaxed_in": "r²SCAN", "starting_structure": "a measured one from the Crystallography Open Database"}, "ground_state": {"method": "r²SCAN", "program": "dft", "energy_above_hull_meV_per_atom": 2, "magnetic_order": "none"}, "notes_on_the_results": {"notes": ["The zone's boundary is listed only where a wave doubles the cell. The softest mode there has 68% of its kinetic energy on Ba and 24% on F, and moves the atoms mostly along a. Ba moves furthest.", "The spectrum has no gap wider than 6 cm⁻¹."]}, "run_times": {"this_property": ["r²SCAN single point, 703 runs: from 14 s (51 atoms, 32 k-points) to 3.1 min (102 atoms, 16 k-points) on 16 vCPUs, summing to 11 h.", "r²SCAN DFPT permittivity and Born charges with their ground state (51 atoms, 18 k-points, further k-points of its own for the field's response): 62 s on 16 vCPUs (AMD EPYC).", "phonopy, phonon spectrum and thermal properties from given force constants (51 atoms): 77 s on 4 vCPUs (Intel Xeon).", "phonopy, phonon density of states from given force constants (51 atoms): 17 s on 4 vCPUs (Intel Xeon).", "phonopy, phonon dispersion from given force constants (51 atoms): 3 s on 4 vCPUs (Intel Xeon).", "Together these used 184 vCPU-hours."]}}